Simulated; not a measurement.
{"formula": "Cs3Mg2PuBr9", "space_group": "P-3m1", "property": "band gap", "method": {"name": "HSE06, without phonons or spin–orbit coupling", "program": "dft", "known_error": "We have no test on such magnets, and in our tests on four magnetic dioxides of actinides HSE06 missed the measured gap by 0.3 eV on average."}, "notes": ["HSE06 with spin–orbit coupling isn't set up here for magnets.", "Spin–orbit coupling, which is left out, splits a partly filled f shell, and may change this gap markedly.", "The remaining notes are on the crystal's structure and ground state.", "A partly filled 5f shell has several states in r²SCAN, and a calculation can end in one that is up to 0.1 eV per atom above the lowest, with another gap and another ranking of the magnetic orders. In our tests, r²SCAN's volumes for metals with moments on plutonium ran from 6% too small to 10% too large. In our tests, r²SCAN put plutonium's dihalides, Pu₂Cl₅ and Pu₂Br₅ 50 to 150 meV per atom below mixtures of the metal and the trihalide. That is doubtful, since a study of the phase diagram of Pu and PuCl₃ found no lower chloride (Los Alamos report LADC-5728).", "The ground state's moments on plutonium are the spins alone, without the orbital moments that spin–orbit coupling brings. The real moments on plutonium, and their order, may be quite different, and in many such metals they vanish.", "DFT can miss strong correlation in the 5f bands of plutonium, so the real states at the Fermi level may be quite different.", "Without a U, r²SCAN+rVV10 can turn an insulating oxide or halide with moments into a metal.", "r²SCAN+rVV10 can give a metal moments that are too large, or that the real one lacks, and can choose the wrong order."], "caution": "The crystal's structure or ground state is in some doubt; see the notes after the results.", "structure": {"cell": {"a": 7.78, "c": 9.582}, "sites": [["Cs", "1a", 0, 0, 0], ["Cs", "2d", "1/3", "2/3", 0.3297], ["Mg", "2d", "1/3", "2/3", 0.8456], ["Pu", "1b", 0, 0, 0.5], ["Br", "3e", 0.5, 0, 0], ["Br", "6i", 0.1753, 0.8247, 0.6809]], "relaxed_in": "r²SCAN+rVV10", "starting_structure": "a calculated one from the Alexandria database"}, "values": {"band_gap_eV": 0.89, "gap_type": "direct", "valence_top_at": "Γ", "conduction_bottom_at": "Γ", "least_direct_gap_eV": 0.89, "band_gap_with_spin_orbit_eV": null}, "ground_state": {"method": "r²SCAN+rVV10", "program": "dft", "energy_above_hull_meV_per_atom": 31, "band_gap_eV": 0.0, "band_gap_with_spin_orbit_eV": 0.0, "magnetic_order": "ferromagnetic", "kind_of_order_is_decided_in_this_method": false}, "notes_on_the_results": {"notes": ["Both edges belong to the majority spin.", "The structure was relaxed as a metal's, since r²SCAN+rVV10 leaves it no gap.", "The remaining notes are on the crystal's structure and ground state.", "The magnetic order is undecided, since the lowest states are too close to rank with confidence.", "Spin–orbit coupling takes the ground state's density of states at the Fermi level from 0.05 to 0.00 per eV per atom."]}, "run_times": {"this_property": ["HSE06 single point with band energies, 3 runs (15 atoms, 36 k-points, bands at 5 k-points, spin-polarised): 9.3 to 15 min each on 32 vCPUs (Intel Xeon), summing to 39 min.", "PBEsol+U single point, 2 runs (15 atoms, 9 k-points, spin-polarised): 25 to 58 s each on 4 vCPUs (Intel Xeon).", "PBEsol+U search for the lowest filling of the orbitals (15 atoms, 9 k-points, spin-polarised, light settings): 37 s on 4 vCPUs (Intel Xeon).", "Together these used 21 vCPU-hours."]}}